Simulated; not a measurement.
{"formula": "Rh5AuIn4", "space_group": "P4/mmm", "property": "plasma frequency and Fermi velocity", "method": {"name": "r²SCAN", "program": "The DFT code and BoltzTraP2 26.3.1", "known_error": "In our tests on 28 metals, its plasma frequencies missed the measured ones by 13% in the median and were mostly too high, most of all in the magnets Fe and FeSn, at 1.7 and 2.6 times the measured."}, "notes": ["BoltzTraP2 interpolated the bands from 1995 irreducible k-points. The sums over the Fermi surface are at 300 K, without spin–orbit coupling. The plasma frequency is Drude's, unscreened. All electrons are taken to have one mean free path λ, which isn't calculated. Correlations that make electrons heavier are left out."], "values": {"plasma_frequency_eV": 3.84, "rms_fermi_velocity_1e5_m_per_s": 5.07, "resistivity_times_mean_free_path_1e-16_ohm_m2": 19.8, "lowest_plasma_frequency_eV": 3.28, "highest_plasma_frequency_eV": 4.09, "resistivity_times_mean_free_path_along_best_axis_1e-16_ohm_m2": 17.1, "resistivity_times_mean_free_path_along_worst_axis_1e-16_ohm_m2": 28.9}, "structure": {"cell": {"a": 3.203, "c": 15.898}, "sites": [["Rh", "1a", 0, 0, 0], ["Rh", "2g", 0, 0, 0.1996], ["Rh", "2g", 0, 0, 0.3972], ["Au", "1d", 0.5, 0.5, 0.5], ["In", "2h", 0.5, 0.5, 0.1014], ["In", "2h", 0.5, 0.5, 0.3049]], "relaxed_in": "r²SCAN", "starting_structure": "a calculated one from the Alexandria database"}, "ground_state": {"method": "r²SCAN", "program": "dft", "energy_above_hull_meV_per_atom": 38, "magnetic_order": "none"}, "notes_on_the_results": {"notes": ["The plasma frequency is 4.09 eV in the ab plane and 3.28 along c, with a root mean square of 3.84. On their own k-mesh, these sums have 0.36 states per eV and atom at the Fermi level.", "The resistivity times λ is 17.1 × 10⁻¹⁶ Ω m² in the ab plane and 28.9 along c, with a harmonic mean of 19.8."]}, "run_times": {"this_property": ["r²SCAN single point with band energies (10 atoms, 288 k-points, bands at 57 k-points): 24 s on 4 vCPUs (AMD EPYC).", "r²SCAN single point with band energies, 9 runs (10 atoms, 288 k-points): from 9 s (bands at 132 k-points) to 31 s (bands at 998 k-points) on 16 vCPUs (AMD EPYC), summing to 2.8 min.", "BoltzTraP2, band interpolation and Boltzmann transport, 5 runs (10 atoms): from 6 s (15 bands, 57 irreducible k-points) to 39 s (15 bands, 1,995 irreducible k-points) on 4 vCPUs (Intel Xeon), summing to 69 s.", "Together these used 50 vCPU-minutes."]}}